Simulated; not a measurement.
{"fragment": "CH2CHCHC", "formula": "C4H4", "face": "Pt(111)", "about": "Part of a network of reactions for the thermal atomic layer deposition of Pt on itself. The slab was cut from the crystal at rev-vdW-DF2's lattice (a = 3.954 Å), and is 6.8 Å thick, with its lowest 50% of atoms held. In rev-vdW-DF2's tests of this slab with Cl, CO and an adatom, a finer k-mesh than the energies' moved an energy of adsorption by up to 0.02 eV (1.5%), a wider cell (where the site was the same) by 0.03 eV (1.7%), and more held layers by 0.04 eV (2.7%), where the percentages are of those energies' mean size.", "method": "Plane-wave PAW DFT. rev-vdW-DF2 made the structures and vibrations, from starts that learned potentials proposed, and r²SCAN+rVV10, optB88-vdW and RPBE are single points on those structures. optB88-vdW is close kin to rev-vdW-DF2, so their agreement shows little, and RPBE has no dispersion, so it binds large fragments too weakly. A star marks what is adsorbed. Each fragment is alone in its cell on a clean face, where a film that grows is crowded and rough. Energies are electronic, with no zero-point energy unless they say so. The slab is Pt76, with its lowest 38 atoms held, in a cell of 1.29 nm² by 25 Å, with a dipole correction. Its k-mesh is 2×2 shifted for structures and 3×3 shifted for energies, which are extrapolated from a Gaussian smearing of 0.2 eV. Each energy had a search for lower electronic states. rev-vdW-DF2's also tested for a magnet, and the other methods have spin only where it found one. Free molecules and solids were relaxed in rev-vdW-DF2 too, in cells and meshes of their own, and each method has one cutoff for them and the slab. Atoms count as bonded within 1.22 times the sum of their covalent radii plus 0.1 Å, and hollows of different stacking aren't told apart. Wavenumbers are with the slab held still, so by the reduced mass the stretch of a bond to one of its atoms is too low, by up to about half where that atom is much the lighter.", "search": "The learned potential PET-MAD relaxed 112 starts, which were made by docking it at random sites. It then tried 64 changes to the lowest. Another learned potential relaxed 144 more starts. DFT relaxed 5 of the proposed structures.", "known_errors": ["Against 9 binding energies of H, O and small molecules on Ru, Rh and Ir, derived from measurements, the mean absolute error was 0.33 eV (29% of the mean size) in rev-vdW-DF2, 0.49 (43%) in r²SCAN+rVV10, 0.33 (29%) in optB88-vdW and 0.29 (25%) in RPBE. In rev-vdW-DF2, all of them were too strong. RPBE's error is mostly that of NH₃ and two alkanes, which it binds too weakly or not at all. In rev-vdW-DF2, 7 differences between them of over 0.2 eV (0.61 on average) were 25% off, and 100% had the right sign. So rev-vdW-DF2 missed our pass mark (0.2 eV and 25%, with differences under 50% off and 85% right in sign). Trends between faces are barely tested. No measured case had a halogen, a precursor or a large ligand, or was on Mo or a compound.", "A random 75 early fragments were searched again, about three times as hard and from another seed. In rev-vdW-DF2 that found a state over 0.1 eV lower (3% of a mean formation energy) in 6 of them, by at most 0.8 eV. The larger ones among them had had about 50 to 65 starts on PET-MAD, where later ones have 112."], "formation_energy_eV": {"reaction": "4 CH4(g) → CH2CHCHC* + 6 H2(g)", "rev-vdW-DF2": 3.42, "r²SCAN+rVV10": 3.54, "optB88-vdW": 3.54, "RPBE": 5.02, "range": "1.60 eV, 41% of their mean size (0.12 eV without RPBE)", "signs": "agree"}, "in_rev-vdW-DF2": {"bonded": "C to 3 Pt; C to 1 Pt (×3)", "bonds_to_the_slab_Å": {"C1–Pt(s)": [1.96, 1.96, 2.2], "C2–Pt(s)": [2.18], "C4–Pt(s)": [2.33], "C6–Pt(s)": [2.09]}, "own_bonds_Å": {"C1–C2": 1.43, "C2–H3": 1.09, "C2–C4": 1.43, "C4–H5": 1.09, "C4–C6": 1.47, "C6–H7": 1.1, "C6–H8": 1.1}, "bader_charge_e": -0.07, "bader_charges_e": {"C1": -0.23, "C2": -0.04, "H3": 0.09, "C4": -0.03, "H5": 0.07, "C6": -0.04, "H7": 0.05, "H8": 0.06}, "work_function_eV": {"clean": 5.95, "with_it": 5.17}, "d_band_centre_of_the_bonded_atoms_when_clean_eV": -2.18, "largest_move_of_a_slab_atom_Å": 0.3, "wavenumbers_cm-1": "127 196 263 296 407 447 501 531 679 774 836 902 917 1029 1085 1139 1184 1346 1375 1413 2970 3038 3051 3059", "poses_and_their_eV_above_it_on_the_structures_mesh": [["C to 3 Pt; C to 1 Pt (×3)", 0.0], ["C to 3 Pt; C to 1 Pt (×3)", 0.1], ["C to 3 Pt; C to 1 Pt (×3)", 0.24]], "structure_Å": "C1 0.00 0.00 1.14; C2 -0.54 0.88 2.14; H3 0.14 1.55 2.67; C4 -1.95 1.02 2.30; H5 -2.27 1.93 2.81; C6 -2.95 -0.05 2.16; H7 -3.91 0.21 2.62; H8 -2.59 -1.03 2.48; Pt(s) -0.73 -1.49 0.09; Pt(s) -1.18 1.58 0.17; Pt(s) 1.65 0.26 0.11; Pt(s) -3.31 -0.28 0.11"}, "run_times": ["a search for a fragment's poses with the learned potential PET-MAD (84 atoms): 361 s on 16 vCPUs (AMD EPYC).", "relaxations with a learned potential, and not DFT (84 atoms): 25 s on one shared H100.", "rev-vdW-DF2 relaxation of a slab, 6 runs (76 to 84 atoms): 85 to 279 s each on 16 vCPUs (AMD EPYC, Intel Xeon).", "rev-vdW-DF2 single point on a slab, with a search for lower electronic states, 3 runs (76 to 84 atoms): 26 to 548 s each on 16 vCPUs (AMD EPYC).", "r²SCAN+rVV10 single point on a slab, with a search for lower electronic states, 2 runs (76 to 84 atoms): 201 to 979 s each on 16 vCPUs (AMD EPYC, Intel Xeon).", "optB88-vdW single point on a slab, with a search for lower electronic states, 2 runs (76 to 84 atoms): 106 to 285 s each on 16 vCPUs (AMD EPYC, Intel Xeon).", "RPBE single point on a slab, with a search for lower electronic states, 2 runs (76 to 84 atoms): 88 to 220 s each on 16 vCPUs (Intel Xeon).", "rev-vdW-DF2 force constants of an adsorbate by finite differences in the DFT code, 2 runs (84 atoms): 1,179 to 1,984 s each on 16 vCPUs (Intel Xeon)."]}